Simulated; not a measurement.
{"formula": "Ba8NiAu2", "space_group": "C2/m", "property": "relaxed structure and formation energy", "method": {"name": "r²SCAN", "program": "dft", "known_error": "On alloys and other crystals with few anions or none in our tests, it missed measured formation enthalpies by 0.05 eV per atom and volumes by 1.5% on average. Its competing phases and elements may have used any of our builds. Put on one zero, their energies agreed within 0.13 meV per atom in nine of ten, but about one magnetic run in fifty ended in another state."}, "notes": ["A learned potential took the relaxation's first steps, and DFT finished it. No distortion of lower symmetry was looked for, except any that an order of spins or orbitals brings, so the crystal may be unstable against one.", "The values with spin–orbit coupling rest on a further run, with no atom moved and the spins started along c. All the others leave it out.", "The hull is built from a list of measured and predicted phases of these elements, in the same method. Most of those were relaxed by a learned potential and then loosely by DFT, which in a few left the potential's cell as it was.", "In our tests the cohesive energies of 22 transition metals missed by 0.4 eV per atom on average, and a compound carries its elements' errors in proportion.", "The states at the Fermi level are averaged over about 0.1 eV.", "A label such as Ba1 counts that element's sites, in the structure's order.", "The formation energy is relative to bcc Ba, ferromagnetic fcc Ni and fcc Au.", "Our list of phases has no other structure of this formula, so none was compared.", "r²SCAN can give a metal moments that are too large, or that the real one lacks, and can choose the wrong order."], "caution": "Some of these results are doubtful; see the notes after them.", "values": {"formation_energy_eV_per_atom": -0.28, "energy_above_hull_meV_per_atom": 40, "cohesive_energy_eV_per_atom": 2.81, "band_gap_eV": 0.0, "states_at_fermi_level_per_eV_per_atom": 0.86, "unenhanced_sommerfeld_coefficient_mJ_per_K2_per_mol_of_atoms": 2.02, "density_g_per_cm3": 4.85, "volume_Å3_per_atom": 48.24, "magnetic_order": "ferromagnetic", "kind_of_order_is_decided_in_this_method": false, "net_moment_μB_per_formula_unit": 0.1, "formation_energy_with_spin_orbit_eV_per_atom": -0.28, "band_gap_with_spin_orbit_eV": 0.0, "states_at_fermi_level_with_spin_orbit_per_eV_per_atom": 0.85, "dimensions_of_bonding": 3, "is_polar": false, "nearest_neighbours_Å": {"Ba–Ni": 3.06, "Ba–Au": 3.3}, "neighbours": {"Ba1": "1 Ni at 3.06 Å and 1 Au at 3.39 Å (Ni–Ba–Au 171°)", "Ba2": "2 Au at 3.30 and 3.57 Å (109° apart) and 3 Ba (1 at 4.00 and 2 at 4.28 Å)", "Ba3": "1 Ni at 3.12 Å, 2 Au at 3.36 and 3.44 Å and 8 Ba at 4.12 to 4.53 Å", "Ni": "6 Ba (2 at 3.06 and 4 at 3.12 Å) [octahedron, angles 83 to 97°]", "Au": "7 Ba at 3.30 to 3.57 Å"}, "energy_above_that_mixture_meV_per_atom": 40}, "structure": {"cell": {"a": 14.015, "b": 10.13, "c": 7.867, "beta": 108.15}, "sites": [["Ba", "4i", 0.1333, 0, 0.7579], ["Ba", "4i", 0.424, 0, 0.2387], ["Ba", "8j", 0.1432, 0.2035, 0.2508], ["Ni", "2a", 0, 0, 0], ["Au", "4i", 0.311, 0, 0.5486]], "relaxed_in": "r²SCAN", "before_relaxation": {"source": "a guess, made by putting other elements into a known structure and scaling its cell", "space_group": "C2/m", "cell": {"a": 14.205, "b": 10.203, "c": 7.808, "beta": 107.86}, "sites": [["Ba", "4i", 0.1335, 0, 0.7449], ["Ba", "4i", 0.421, 0, 0.227], ["Ba", "8j", 0.1469, 0.2056, 0.2494], ["Ni", "2a", 0, 0, 0], ["Au", "4i", 0.3159, 0, 0.5539]]}}, "notes_on_the_results": {"notes": ["The magnetic order is undecided, since no order with opposed spins was tried."]}, "run_times": {"relaxation_and_ground_state": ["The learned potential PET-OMat, first guess at the structure, which DFT may not use (11 atoms): 7 s on 4 vCPUs (AMD EPYC).", "r²SCAN single point, 2 runs (11 atoms): 29 s (64 k-points, light settings) and 1.9 min (24 k-points, spin-polarised) on 4 vCPUs (Intel Xeon).", "r²SCAN single point, 2 runs (11 atoms, 64 k-points, spin-polarised, light settings): 29 to 34 s each on 16 vCPUs (Intel Xeon).", "r²SCAN relaxation, 4 runs (11 atoms): from 12 s (75 k-points, 5 steps) to 72 s (75 k-points, spin-polarised, 5 steps) on 16 vCPUs (AMD EPYC), summing to 2.5 min.", "r²SCAN single point with band energies (11 atoms, 175 k-points, bands at 162 k-points, spin-polarised): 1.9 min on 16 vCPUs (Intel Xeon).", "r²SCAN single point with density of states (11 atoms, 36 k-points, 288-point k-mesh for the density of states, spin-polarised): 36 s on 16 vCPUs (AMD EPYC).", "r²SCAN+SOC single point with density of states (11 atoms, 36 k-points, 288-point k-mesh for the density of states): 2.4 min on 16 vCPUs (AMD EPYC).", "Together these used 2.4 vCPU-hours."]}}